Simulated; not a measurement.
{"material": "amorphous SiO₂/largely crystalline HfO₂ with an oxide layer of 75% Li and 25% Sr", "family": "dipole layers between amorphous silica and largely crystalline hafnia", "design": {"dopant": "Sr", "codopant": "Li", "share": 75}, "added_cations_1e14_per_cm2": {"Li": 5.44, "Sr": 1.81}, "method": "Learned potentials made this structure. NEP89 quenched the two films, and PET-MAD relaxed them, and then, with every mass set to 25 u, melted the middle of the stack at 5000 K, held it at 3200 K for 4.5 ps, cooled it to 1400 K in 9 ps and then to 100 K, and relaxed it. r²SCAN at 500 eV (PAW, Γ point, dipole correction) then relaxed it for up to 12 steps, towards 0.12 eV/Å. Atoms tagged 0 stayed where the potentials put them, and those tagged 2 moved as one body. The undoped stacks' and crystalline oxides' values were calculated beforehand in the DFT code, with the same PAW files. A threshold shift is the vacuum step of a blank, which is the same stack with a layer of HfO₂, less this stack's.", "check_against_measurements": "This method missed its check: for six elements, differences between mean shifts were 0.32 V off, where 0.25 was allowed and predicting no change gives 0.44. That supports a large change's direction, and not its size. The other quantities are unchecked. No measured shift was compared for Li. Measured with Sr alone, in other stacks: the most negative of five caps of unknown dose (Kirsch et al., Applied Physics Letters, 2008), whose shifts were 0.25 to 0.6 V in size (Sivasubramani et al., VLSI Symposium 2007).", "limits": "There is no silicon channel, gate metal or fixed charge, and the layer was put at the interface by hand. The potentials have no explicit long-range electrostatics. PET-MAD's energies favour large dipoles more than r²SCAN's do, so it probably exaggerates differences between layers. The slab's free faces can set its gap. The melt's height is fixed by an assumed volume for each oxide, which the added thickness mostly repeats.", "note": "This is one small glass. Its step scatters from glass to glass by 0.6 to 1.2 V, depending on the layer, so only the mean of many is a prediction. A state's shares are as the DFT code divides it among the atoms, and another division would give other shares.", "zero_of_the_shifts": "The blank only adds HfO₂ to HfO₂, which should shift nothing, yet its vacuum step lies 0.26 ± 0.05 V from that of the stack with no layer, for an unknown cause. So the zero of these shifts is unsure by about that much, and those from the blank were mostly more negative than the measured ones.", "threshold_shift_of_all_cells_V": {"mean": -1.035, "standard_error": 0.076, "cells": 128, "mean_from_the_stack_with_no_layer": -0.77}, "r2SCAN": {"vacuum_step_hafnia_less_silica_eV": -0.683, "slab_gap_eV": 4.401, "highest_filled_state_shares": {"O": 0.94, "Si": 0.05, "Hf": 0.0, "Sr": 0.0, "Li": 0.01}, "lowest_empty_state_shares": {"O": 0.39, "Si": 0.0, "Hf": 0.61, "Sr": 0.0, "Li": 0.0}, "threshold_shift_V": -0.607, "largest_force_left_eV_per_angstrom": 0.079, "dopants": {"Li": {"effective_coordination_number": 2.55, "oxygen_bond_angstrom": 1.916, "share_of_its_oxygens_on_Si": 0.8, "share_of_its_oxygens_on_Hf": 0.27}, "Sr": {"effective_coordination_number": 5.13, "oxygen_bond_angstrom": 2.558, "share_of_its_oxygens_on_Si": 0.78, "share_of_its_oxygens_on_Hf": 0.44}}, "Si_O_Si_bridges": 41, "oxygens_on_one_Si": 14, "O_O_bonds": 0}, "structure_from_the_learned_potentials": {"cell_angstrom": [10.5, 10.5, 28.0], "elements": "O Si O Si O O O Si Si Si Si O O O O O O O Si O O O O O O O O Si Si O O O Si Si Si Si O O O O O Si O Si Si O O Si O O O Si Si Si O O Si O O O O O O O O O O Si Si O O Si O O O Hf Hf O O O O Hf Hf O O Hf O O O Hf Hf O Hf O O O O O O Hf Hf Hf O Hf Hf O O O O O O O O O Hf Hf Hf O O O O Hf Hf O O O Hf O O Hf O Hf Hf O Hf O O O O Hf O O O O Sr Li Li O Li Li O Sr Li O Li O O", "tags": "0001110010001000011100110010001011000011000011100001111111001111101111101221112211222212211111211122221112111111111222212222221111212121221222221111111111111", "positions_angstrom": [[5.39, 8.342, 6.0], [2.246, 3.444, 6.084], [2.34, 6.485, 8.068], [0.344, 8.29, 15.773], [8.748, 5.345, 10.967], [7.193, 1.413, 12.775], [1.194, 2.421, 5.366], [0.856, 8.887, 6.582], [7.762, 4.314, 10.209], [4.861, 2.137, 6.698], [2.404, 6.354, 6.439], [0.125, 1.775, 7.691], [9.977, 9.36, 10.36], [1.341, 10.381, 6.145], [5.27, 7.155, 8.316], [6.27, 3.005, 6.71], [5.158, 4.375, 8.559], [4.377, 2.736, 10.592], [3.614, 1.642, 9.658], [6.573, 5.774, 17.133], [3.773, 2.955, 5.791], [7.704, 4.504, 8.594], [7.921, 9.359, 13.103], [2.233, 5.744, 13.77], [3.962, 6.274, 6.07], [1.108, 8.76, 8.18], [2.552, 8.107, 10.231], [6.443, 4.4, 7.563], [5.823, 9.786, 6.614], [7.312, 9.922, 6.025], [7.777, 0.295, 10.47], [1.628, 7.661, 5.844], [2.892, 6.484, 15.084], [8.271, 1.423, 11.533], [0.986, 2.712, 8.671], [5.941, 8.342, 9.171], [6.418, 5.698, 6.571], [5.719, 9.681, 8.242], [6.28, 4.614, 10.886], [8.05, 7.138, 14.565], [4.353, 1.982, 8.25], [0.433, 1.247, 6.188], [5.031, 0.62, 6.14], [8.786, 10.09, 6.577], [8.871, 8.122, 13.597], [5.12, 8.475, 10.557], [3.349, 9.231, 12.455], [1.553, 7.498, 9.081], [9.752, 8.802, 6.314], [9.444, 0.815, 5.726], [1.853, 4.984, 5.749], [1.043, 4.669, 13.319], [10.105, 6.238, 11.212], [3.665, 9.148, 10.89], [3.721, 0.121, 10.197], [1.594, 3.206, 13.606], [7.103, 0.109, 13.793], [8.097, 2.769, 10.558], [0.121, 3.906, 9.318], [8.699, 10.322, 8.193], [7.541, 8.303, 9.488], [3.592, 5.222, 10.637], [4.089, 7.424, 14.569], [0.319, 6.753, 9.838], [1.974, 1.845, 9.67], [2.088, 3.343, 7.683], [0.852, 5.308, 11.769], [8.584, 9.586, 9.703], [4.776, 4.294, 10.173], [9.731, 1.371, 12.144], [10.153, 8.776, 14.396], [5.295, 6.881, 6.714], [2.461, 0.419, 14.854], [7.857, 0.484, 22.63], [7.529, 9.234, 20.816], [4.923, 5.806, 18.49], [7.161, 0.452, 17.083], [0.969, 7.487, 18.987], [10.298, 0.488, 22.579], [5.0, 9.24, 20.62], [3.66, 9.547, 16.576], [2.191, 3.982, 17.178], [1.166, 3.984, 21.105], [2.606, 3.982, 22.632], [5.047, 7.488, 22.578], [9.003, 5.734, 22.205], [8.839, 7.275, 18.886], [7.857, 3.984, 22.634], [2.28, 2.234, 20.817], [10.198, 2.381, 18.518], [7.546, 7.628, 17.388], [0.69, 9.573, 16.738], [7.414, 3.769, 17.271], [6.085, 0.491, 18.898], [2.607, 0.483, 22.631], [0.824, 2.278, 16.842], [0.628, 5.172, 16.753], [0.631, 0.483, 18.894], [7.529, 2.235, 20.818], [3.751, 5.733, 22.206], [3.752, 9.232, 22.205], [6.416, 3.985, 21.106], [3.336, 5.388, 16.191], [10.3, 5.865, 18.462], [10.226, 9.048, 18.552], [2.279, 9.234, 20.817], [6.139, 3.901, 18.988], [6.222, 7.559, 18.979], [8.143, 3.932, 15.486], [1.023, 3.988, 18.978], [9.015, 4.234, 18.409], [8.512, 1.87, 17.638], [1.736, 7.556, 15.519], [3.677, 4.141, 18.559], [4.702, 2.236, 18.475], [1.166, 0.484, 21.106], [9.003, 2.234, 22.207], [10.298, 3.989, 22.575], [10.252, 2.241, 20.621], [9.797, 7.436, 16.701], [7.858, 7.484, 22.631], [1.167, 7.484, 21.103], [9.002, 9.234, 22.206], [2.607, 7.482, 22.629], [10.251, 9.243, 20.619], [10.25, 5.742, 20.62], [4.667, 9.166, 18.374], [6.176, 9.093, 16.914], [8.492, 9.585, 17.769], [3.826, 9.443, 14.469], [2.279, 5.732, 20.817], [2.278, 0.53, 16.925], [6.416, 7.484, 21.105], [3.512, 0.481, 18.621], [6.416, 0.483, 21.105], [6.032, 2.229, 16.928], [7.529, 5.733, 20.819], [10.298, 7.489, 22.576], [3.78, 7.383, 18.376], [3.752, 2.233, 22.207], [5.002, 2.239, 20.623], [5.047, 3.988, 22.578], [5.048, 0.485, 22.577], [5.0, 5.742, 20.621], [7.604, 5.089, 13.504], [2.864, 2.128, 14.255], [1.716, 4.764, 10.1], [7.862, 0.532, 15.159], [2.972, 6.332, 11.954], [8.824, 1.861, 8.713], [9.539, 7.294, 12.316], [9.936, 2.181, 14.531], [9.672, 5.309, 15.568], [5.557, 10.286, 14.115], [0.345, 0.128, 11.315], [10.047, 4.763, 13.878], [3.348, 2.3, 16.797]]}, "structure_after_r2SCAN": {"cell_angstrom": [10.5, 10.5, 28.0], "elements": "O Si O Si O O O Si Si Si Si O O O O O O O Si O O O O O O O O Si Si O O O Si Si Si Si O O O O O Si O Si Si O O Si O O O Si Si Si O O Si O O O O O O O O O O Si Si O O Si O O O Hf Hf O O O O Hf Hf O O Hf O O O Hf Hf O Hf O O O O O O Hf Hf Hf O Hf Hf O O O O O O O O O Hf Hf Hf O O O O Hf Hf O O O Hf O O Hf O Hf Hf O Hf O O O O Hf O O O O Sr Li Li O Li Li O Sr Li O Li O O", "tags": "0001110010001000011100110010001011000011000011100001111111001111101111101221112211222212211111211122221112111111111222212222221111212121221222221111111111111", "positions_angstrom": [[5.39, 8.342, 6.0], [2.246, 3.444, 6.084], [2.34, 6.485, 8.068], [0.683, 8.255, 15.493], [8.792, 5.276, 10.966], [7.138, 1.396, 12.639], [1.194, 2.421, 5.366], [0.856, 8.887, 6.582], [7.787, 4.281, 10.193], [4.861, 2.137, 6.698], [2.404, 6.354, 6.439], [0.125, 1.775, 7.691], [9.954, 9.301, 10.362], [1.341, 10.381, 6.145], [5.27, 7.155, 8.316], [6.27, 3.005, 6.71], [5.158, 4.375, 8.559], [4.395, 2.718, 10.597], [3.617, 1.641, 9.653], [6.87, 5.709, 16.846], [3.773, 2.955, 5.791], [7.704, 4.504, 8.594], [8.028, 9.354, 12.966], [2.492, 5.6, 13.611], [3.962, 6.274, 6.07], [1.108, 8.76, 8.18], [2.568, 8.081, 10.213], [6.443, 4.4, 7.563], [5.823, 9.786, 6.614], [7.312, 9.922, 6.025], [7.761, 0.262, 10.415], [1.628, 7.661, 5.844], [3.221, 6.405, 14.836], [8.256, 1.407, 11.454], [0.986, 2.712, 8.671], [5.941, 8.342, 9.171], [6.418, 5.698, 6.571], [5.719, 9.681, 8.242], [6.315, 4.573, 10.882], [8.195, 7.339, 14.676], [4.353, 1.982, 8.25], [0.433, 1.247, 6.188], [5.031, 0.62, 6.14], [8.786, 10.09, 6.577], [9.0, 8.188, 13.547], [5.128, 8.476, 10.556], [3.325, 9.191, 12.407], [1.553, 7.498, 9.081], [9.752, 8.802, 6.314], [9.444, 0.815, 5.726], [1.853, 4.984, 5.749], [1.209, 4.642, 13.155], [10.127, 6.21, 11.172], [3.666, 9.143, 10.858], [3.716, 0.113, 10.171], [1.672, 3.128, 13.288], [7.178, 0.095, 13.649], [8.118, 2.723, 10.452], [0.121, 3.906, 9.318], [8.699, 10.322, 8.193], [7.54, 8.272, 9.463], [3.634, 5.215, 10.611], [4.444, 7.278, 14.27], [0.28, 6.773, 9.785], [1.987, 1.861, 9.662], [2.088, 3.343, 7.683], [0.964, 5.392, 11.669], [8.58, 9.552, 9.684], [4.81, 4.272, 10.174], [9.705, 1.335, 12.084], [10.393, 8.789, 14.17], [5.295, 6.881, 6.714], [2.663, 0.344, 14.702], [8.2, 0.436, 22.366], [7.872, 9.186, 20.552], [5.258, 5.768, 18.23], [7.464, 0.396, 16.883], [1.29, 7.448, 18.721], [10.641, 0.44, 22.315], [5.344, 9.192, 20.356], [3.878, 9.437, 16.426], [2.546, 3.92, 16.951], [1.51, 3.936, 20.841], [2.949, 3.934, 22.367], [5.391, 7.44, 22.314], [9.346, 5.686, 21.941], [9.17, 7.22, 18.522], [8.2, 3.936, 22.37], [2.623, 2.186, 20.553], [10.522, 2.346, 18.259], [7.851, 7.588, 16.996], [0.996, 9.493, 16.506], [7.715, 3.708, 17.055], [6.44, 0.441, 18.676], [2.95, 0.435, 22.367], [1.131, 2.251, 16.595], [1.004, 5.114, 16.493], [0.98, 0.436, 18.615], [7.872, 2.187, 20.554], [4.095, 5.685, 21.942], [4.096, 9.184, 21.941], [6.76, 3.937, 20.842], [3.678, 5.382, 16.0], [10.644, 5.818, 18.194], [10.519, 8.973, 18.297], [2.622, 9.186, 20.553], [6.479, 3.872, 18.744], [6.552, 7.504, 18.69], [8.365, 3.906, 15.246], [1.368, 3.933, 18.721], [9.368, 4.184, 18.116], [8.848, 1.819, 17.361], [2.128, 7.637, 15.11], [4.022, 4.092, 18.33], [5.013, 2.182, 18.246], [1.509, 0.436, 20.842], [9.346, 2.186, 21.943], [10.641, 3.941, 22.311], [10.595, 2.193, 20.357], [10.206, 7.295, 16.369], [8.201, 7.436, 22.366], [1.51, 7.436, 20.839], [9.346, 9.186, 21.942], [2.95, 7.434, 22.365], [10.594, 9.195, 20.355], [10.594, 5.694, 20.356], [4.986, 9.086, 18.166], [6.45, 9.065, 16.663], [8.831, 9.494, 17.39], [3.969, 9.309, 14.372], [2.622, 5.684, 20.552], [2.552, 0.488, 16.766], [6.76, 7.436, 20.841], [3.859, 0.428, 18.423], [6.759, 0.435, 20.84], [6.339, 2.179, 16.708], [7.873, 5.685, 20.555], [10.641, 7.441, 22.312], [4.084, 7.322, 18.188], [4.095, 2.185, 21.943], [5.345, 2.191, 20.358], [5.39, 3.94, 22.314], [5.391, 0.437, 22.313], [5.344, 5.694, 20.357], [7.684, 5.264, 13.497], [2.907, 1.901, 13.728], [1.785, 4.762, 10.042], [8.034, 0.546, 14.937], [3.06, 6.415, 11.84], [8.807, 1.812, 8.707], [9.484, 7.214, 12.299], [10.061, 2.217, 14.419], [9.993, 5.326, 15.438], [5.668, 10.194, 13.99], [0.28, -0.019, 11.431], [10.246, 4.826, 13.766], [3.658, 2.226, 16.614]]}, "run_times": ["melt and quench of 2 cells with the learned potential PET-MAD, 64 runs (157 atoms): 3,216 to 5,076 s each on 4 vCPUs (AMD EPYC).", "r²SCAN relaxation, 128 runs (157 atoms): 80 to 782 s each on 16 vCPUs (AMD EPYC, Intel Xeon).", "HSE06 single point, 4 runs (157 atoms): 375 to 654 s each on 16 vCPUs (AMD EPYC)."]}